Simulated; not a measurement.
{"step": "Ti(CH3CH(CH3)O)2(NH)* + H* → Ti(CH3CH(CH3)O)(NH)* + CH3CH(CH3)OH*", "face": "TiN(100)", "about": "Part of a network of reactions for the thermal atomic layer deposition of TiN on itself. The slab was cut from the crystal at rev-vdW-DF2's lattice (a = 4.230 Å), and is 6.4 Å thick, with its lowest 50% of atoms held and N and Ti outermost. In rev-vdW-DF2 it had the lowest surface energy of 6 endings with the film's own formula, of 6 low-index faces that aren't polar, each in its smallest cell. In rev-vdW-DF2's tests of this slab with Cl, CO and an adatom, a finer k-mesh than the energies' moved an energy of adsorption by up to 0.03 eV (1.4%), a wider cell (where the site was the same) by 0.010 eV (0.5%), and more held layers by 0.12 eV (6.2%), where the percentages are of those energies' mean size. Its low work function can bring the program's warning of density in the vacuum, but 7.5 Å more vacuum moved the energies of NH₃, NH₂ and Br by under 0.001 eV (0.1% of their binding). Vibrations are taken on a rigid slab, so by the reduced mass the stretch of a bond to one of its N, other than H's, can be a quarter or more too low.", "method": "Plane-wave PAW DFT in our DFT code. rev-vdW-DF2 made the structures and vibrations, from starts that learned potentials proposed, and r²SCAN+rVV10, optB88-vdW and RPBE are single points on those structures. optB88-vdW is close kin to rev-vdW-DF2, so their agreement shows little, and RPBE has no dispersion, so it binds large fragments too weakly. A star marks what is adsorbed. Each fragment is alone in its cell on a clean face, where a film that grows is crowded and rough. Energies are electronic, with no zero-point energy unless they say so. The slab is Ti60N60, with its lowest 60 atoms held, in a cell of 1.34 nm² by 25 Å, with a dipole correction. Its k-mesh is 2×2 shifted for structures and 2×2 shifted for energies, which are extrapolated from a Gaussian smearing of 0.2 eV. Each energy had a search for lower electronic states. rev-vdW-DF2's also tested for a magnet, and the other methods have spin only where it found one. Wavenumbers are with the slab held still, so by the reduced mass the stretch of a bond to one of its atoms is too low, by up to about half where that atom is much the lighter. Reactants and products are each at their lowest found, and apart, from runs that aren't among those timed here. Atoms count as bonded within 1.22 times the sum of their covalent radii plus 0.1 Å, and hollows of different stacking aren't told apart.", "search": "The learned potential PET-MAD began 36 scans and 80 guesses with the bonds half made, and refined the lowest, which it also tried at 24 other places. Another learned potential climbed from 32 copies of the lowest tops. DFT tried 3 of the lowest paths, and a lower one may exist. Moves between sites and conformers are taken to be faster than the step. One calculator jumped between all these structures, which is the likely cause of any warning on its trajectory's energy.", "known_errors": ["Against 15 barriers of small molecules on Ru, Rh, Ir and NiAl, derived from measurements (three are those of functionals that match molecular beams, one of them RPBE), the mean absolute error was 0.41 eV (46% of the mean size) in rev-vdW-DF2, 0.50 (55%) in r²SCAN+rVV10, 0.35 (39%) in optB88-vdW and 0.16 (18%) in RPBE. On average rev-vdW-DF2 put the 7 from the gas 0.56 eV (77%) too low, the 5 splittings on the surface 0.29 eV (31%) too low and the 3 recombinations 0.28 eV (22%) too high. In rev-vdW-DF2, 29 differences between them of over 0.2 eV (0.87 on average) were 58% off, and 86% had the right sign. So rev-vdW-DF2 missed our pass mark (0.2 eV and 25%, with differences under 50% off and 85% right in sign). RPBE met it. Trends between faces are barely tested. No measured case had a halogen, a precursor or a large ligand, or was on Mo or a silicide.", "In all 26 whole reactions that were checked against tabulated enthalpies (of metal halides, carbonyls and RuO₄), all four methods put the way from the gaseous precursor to the film too far uphill, by a mean 1.6 to 1.9 eV a molecule (47% to 57% of the mean size). Their spread doesn't show this error, and how it's shared among the steps is unknown.", "A random 162 steps were searched again on PET-MAD alone, about three times as hard and from another seed. In rev-vdW-DF2 its top was over 0.1 eV lower (about 14% of a typical barrier) in 24, and that much higher in 11. Only 10 of the lower ones were converged saddles that lead to the products, and those were at most 0.5 eV lower.", "As a test of the program alone, VASP made r²SCAN+rVV10 single points on the same structures for 1099 steps of smaller fragments without spin. Its barriers differed from our DFT code's by a mean 0.004 eV (0.6% of their mean size), and by at most 0.03."], "outcome": "The top is a saddle that was converged on DFT's forces, with a negative curvature along its mode. DFT relaxations from its two sides gave the structures before and after it. Those could stop at 0.05 eV/Å, so either may be a shelf and no true minimum. It's the highest point of a path of several stages, not all of which DFT followed.", "top_above_the_reactants_eV": {"rev-vdW-DF2": 1.5, "r²SCAN+rVV10": 1.69, "optB88-vdW": 1.59, "RPBE": 1.48, "range": "0.21 eV, 13% of their mean size (0.19 eV without RPBE)"}, "reaction_energy_eV": {"rev-vdW-DF2": 1.38, "r²SCAN+rVV10": 1.59, "optB88-vdW": 1.5, "RPBE": 1.19, "range": "0.40 eV, 28% of their mean size (0.21 eV without RPBE)", "signs": "agree"}, "rates": {"about": "By transition-state theory, at kT/h over the highest in free energy of the top and the two sides, with no tunnelling, diffusion or count of equivalent paths. Where two fragments meet, a constant is per site, and is to be multiplied by both coverages. The adsorbate's atoms vibrate harmonically on a rigid slab, with imaginary modes and those under 50 cm⁻¹ raised to that, which understates the entropy of what is loosely bound.", "°C": [200, 300, 400], "forward": {"rev-vdW-DF2_zero_point_change_to_the_top_eV": 0.15, "rev-vdW-DF2_prefactor_over_the_top_at_300_°C_per_s": "3.0e+12", "log10_rate_constant_per_s": {"rev-vdW-DF2": [-5.1, -2.1, 0.1], "r²SCAN+rVV10": [-7.1, -3.7, -1.3], "optB88-vdW": [-6.0, -2.8, -0.6], "RPBE": [-4.8, -1.8, 0.3], "range": [2.3, 1.9, 1.6], "range_without_RPBE": [2.0, 1.6, 1.4]}}, "backward": {"rev-vdW-DF2_zero_point_change_to_the_top_eV": -0.01, "rev-vdW-DF2_prefactor_over_the_top_at_300_°C_per_s": "8.9e+11", "log10_rate_constant_per_s": {"rev-vdW-DF2": [10.8, 11.0, 11.1], "r²SCAN+rVV10": [11.0, 11.2, 11.3], "optB88-vdW": [11.1, 11.2, 11.3], "RPBE": [9.0, 9.5, 9.9], "range": [2.1, 1.7, 1.4], "range_without_RPBE": [0.3, 0.2, 0.2]}}}, "in_rev-vdW-DF2": {"apart": {"Ti(CH3CH(CH3)O)2(NH)*": "Ti to 1 N and 4 Ti; O to 1 Ti (×2); N to 1 Ti", "H*": "H to 1 Ti", "Ti(CH3CH(CH3)O)(NH)*": "Ti to 1 N and 4 Ti; O to 1 Ti; N to 1 Ti", "CH3CH(CH3)OH*": "O to 1 Ti"}, "along_the_path": {"before": {"eV_against_the_top_on_the_structures_mesh": -0.16, "parting_Ti1–O23_Å": 2.58, "forming_O23–H26_Å": 1.02, "bonded": "Ti to 1 N and 4 Ti; O to 1 Ti (×2); N to 1 Ti"}, "top": {"eV_against_the_top_on_the_structures_mesh": 0.0, "parting_Ti1–O23_Å": 3.35, "forming_O23–H26_Å": 1.01, "bonded": "Ti to 1 N and 4 Ti; O to 1 Ti; N to 1 Ti"}, "after": {"eV_against_the_top_on_the_structures_mesh": -0.38, "parting_Ti1–O23_Å": 4.29, "forming_O23–H26_Å": 0.99, "bonded": "Ti to 1 N and 4 Ti; O to 1 Ti (×2); N to 1 Ti"}}, "at_the_top": {"bonds_to_the_slab_Å": {"Ti1–N(s)": [1.88], "Ti1–Ti(s)": [2.85, 2.87, 2.9, 3.06], "O12–Ti(s)": [2.22], "N24–Ti(s)": [2.12]}, "own_bonds_Å": {"C2–C6": 1.53, "C6–C8": 1.53, "Ti1–O12": 1.95, "C6–O12": 1.42, "C13–C17": 1.52, "C17–C19": 1.52, "C17–O23": 1.44, "Ti1–N24": 1.88}, "bader_charge_e": -0.46, "bader_charges_e": {"Ti1": 1.41, "C2": 0.01, "C6": 0.54, "C8": 0.01, "O12": -1.2, "C13": 0.01, "C17": 0.49, "C19": 0.02, "O23": -1.14, "N24": -1.41}, "work_function_eV": {"clean": 3.18, "with_it": 2.73}, "d_band_centre_of_the_bonded_atoms_when_clean_eV": 0.79, "largest_move_of_a_slab_atom_Å": 0.24, "wavenumbers_cm-1": "36i 42 43 53 57 70 91 109 119 140 160 175 196 206 237 244 285 292 302 323 365 378 422 426 451 485 490 518 590 681 763 803 824 886 907 912 916 926 952 1084 1101 1112 1125 1143 1148 1269 1299 1310 1321 1322 1343 1348 1351 1363 1412 1427 1431 1439 1441 1442 1454 1465 2857 2908 2909 2921 2928 2935 2978 2991 2996 3000 3003 3007 3007 3017 3024 3425", "structure_Å": "Ti1 0.00 0.00 1.88; C2 3.17 2.45 2.97; H3 3.60 1.47 2.72; H4 3.69 2.86 3.85; H5 3.33 3.17 2.15; C6 1.67 2.30 3.25; H7 1.23 3.31 3.36; C8 1.45 1.52 4.55; H9 1.91 2.03 5.40; H10 0.37 1.41 4.76; H11 1.90 0.52 4.46; O12 1.00 1.64 2.19; C13 -2.39 1.85 4.05; H14 -1.61 2.30 3.41; H15 -2.65 2.56 4.84; H16 -1.98 0.94 4.52; C17 -3.62 1.50 3.22; H18 -4.01 2.42 2.74; C19 -4.72 0.84 4.02; H20 -5.07 1.51 4.83; H21 -5.58 0.60 3.37; H22 -4.36 -0.10 4.48; O23 -3.27 0.67 2.09; N24 -1.18 -1.43 2.17; H25 -1.51 -2.19 2.77; H26 -2.69 -0.12 2.34; Ti(s) -2.04 1.19 -0.07; Ti(s) 1.01 1.94 -0.02; Ti(s) -1.25 -1.82 0.08; Ti(s) 1.78 -1.10 -0.09; N(s) -0.11 0.06 0.00"}}, "notes": ["Whatever has over nine atoms other than H is in a wider cell than the rest. Each energy is taken against its own cell's clean slab."], "notes_on_the_results": {"doubts": ["The minimum just after the top lies 0.26 eV below the products apart, so the way back from there is that much higher."]}, "run_times": ["a search for a fragment's poses with the learned potential PET-MAD (145 atoms): 1,170 s on 16 vCPUs (Intel Xeon).", "a search for a step's saddles with the learned potential PET-MAD (146 atoms): 8,045 s on 16 vCPUs (Intel Xeon).", "rev-vdW-DF2 search for a saddle and its ends in our DFT code, with the learned potential PET-MAD choosing the steps (146 atoms): 4,357 s on 16 vCPUs (Intel Xeon).", "rev-vdW-DF2 relaxation of a slab in our DFT code (120 atoms): 53 s on 16 vCPUs (AMD EPYC).", "rev-vdW-DF2 single point on a slab in our DFT code, with a search for lower electronic states, 3 runs (120 to 146 atoms): 85 to 1,257 s each on 16 vCPUs (AMD EPYC, Intel Xeon).", "r²SCAN+rVV10 single point on a slab in our DFT code, with a search for lower electronic states, 2 runs (120 to 146 atoms): 297 to 521 s each on 16 vCPUs (Intel Xeon).", "optB88-vdW single point on a slab in our DFT code, with a search for lower electronic states, 2 runs (120 to 146 atoms): 63 to 72 s each on 16 vCPUs (AMD EPYC).", "RPBE single point on a slab in our DFT code, with a search for lower electronic states, 2 runs (120 to 146 atoms): 39 to 45 s each on 16 vCPUs (AMD EPYC, Intel Xeon).", "searches for saddles and their ends with a learned potential, and not DFT (146 atoms): 48 s on one shared H100.", "rev-vdW-DF2 force constants of an adsorbate by finite differences in our DFT code, 5 runs (146 atoms): 885 to 2,845 s each on 16 vCPUs (AMD EPYC, Intel Xeon)."]}